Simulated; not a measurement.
{"formula": "Ag3AuS2", "space_group": "I4_132", "property": "band gap", "method": {"name": "HSE06, without phonons or spin–orbit coupling, but for the values that name the coupling", "program": "dft", "known_error": "In our tests on 80 compounds of Cu or Ag, HSE06 missed the measured gap by 0.35 eV on average, and was usually too narrow."}, "notes": ["The change that spin–orbit coupling makes to the gap is from HSE06 made self-consistent with it."], "caution": "The crystal's structure or ground state is in some doubt; see the notes after the results.", "values": {"band_gap_eV": 1.14, "gap_type": "direct", "valence_top_at": "Γ", "conduction_bottom_at": "Γ", "least_direct_gap_eV": 1.14, "band_gap_with_spin_orbit_eV": 1.16, "least_direct_gap_with_spin_orbit_eV": 1.16}, "structure": {"cell": {"a": 9.775}, "sites": [["Ag", "24f", 0.3842, 0, 0.25], ["Au", "8a", 0.125, 0.125, 0.125], ["S", "16e", 0.2639, 0.2639, 0.2639]], "relaxed_in": "r²SCAN", "starting_structure": "a calculated one from the Open Quantum Materials Database"}, "ground_state": {"method": "r²SCAN", "program": "dft", "energy_above_hull_meV_per_atom": 6, "band_gap_eV": 0.56, "band_gap_with_spin_orbit_eV": 0.58, "magnetic_order": "none"}, "notes_on_the_results": {"notes": ["The remaining notes are on the crystal's structure and ground state.", "Learned potentials relaxed some other structures of this formula and put them higher, and DFT didn't calculate them, so one may still be lower."]}, "run_times": {"this_property": ["HSE06 single point, 2 runs (24 atoms): 14 s (2×2×2 k-mesh) and 66 s (32 k-points) on 16 vCPUs (AMD EPYC).", "HSE06+SOC single point (24 atoms, 2×2×2 k-mesh): 2.1 min on 32 vCPUs (Intel Xeon).", "Together these used 89 vCPU-minutes."]}}